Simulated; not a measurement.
{"formula": "YCr4Cm3O12", "space_group": "Pm", "property": "relaxed structure and formation energy", "method": {"name": "r²SCAN+U (U = 1 eV on Cr)", "program": "dft", "known_error": "On oxides and halides with a U in our tests, it missed measured formation enthalpies by 0.03 eV per atom and volumes by 1% on average."}, "notes": ["DFT took every step of the relaxation. No distortion of lower symmetry was looked for, except any that an order of spins or orbitals brings, so the crystal may be unstable against one.", "The values with spin–orbit coupling rest on a further run, with no atom moved and the spins started along c. All the others leave it out. With Pa to Cm we haven't tested the coupling's effect on the formation energy against measurement, and it can differ much between functionals and between programs.", "The hull is built from a list of measured and predicted phases of these elements, in the same method. Most of those were relaxed by a learned potential and then loosely by DFT, which in a few left the potential's cell as it was.", "The energies of the metals with a U, and of O₂, F₂ and Cl₂, each have a shift that is fitted to measured formation enthalpies.", "The density takes Cm's mass number as 247.", "A label such as Cr1 counts that element's sites, in the structure's order.", "Our list of phases has no other structure of this formula, so none was compared.", "Nearly all the compounds of Cm from which the hull is built are copies of like elements' compounds, so a missing competing phase is likelier than usual.", "Curium has no stable isotope, so this crystal is radioactive.", "In our tests on oxides, the gap in r²SCAN with a U missed measured ones by 0.5 eV on average, and was about as often too wide as too narrow.", "With spin–orbit coupling a gap in r²SCAN+U is usually too narrow, so it needn't be nearer the real one than the gap without.", "r²SCAN+U can choose the wrong magnetic order, or give one to a crystal that really has none."], "caution": "Some of these results are doubtful; see the notes after them.", "values": {"formation_energy_eV_per_atom": -3.103, "energy_above_hull_meV_per_atom": 2, "band_gap_eV": 2.83, "gap_is_direct": false, "least_direct_gap_eV": 2.87, "density_g_per_cm3": 8.99, "volume_Å3_per_atom": 11.36, "magnetic_order": "ferrimagnetic", "kind_of_order_is_decided_in_this_method": false, "net_moment_μB_per_formula_unit": 7.0, "formation_energy_with_spin_orbit_eV_per_atom": -3.092, "band_gap_with_spin_orbit_eV": 2.67, "dimensions_of_bonding": 3, "is_polar": true, "nearest_neighbours_Å": {"Cr–O": 1.97, "Y–O": 2.26, "Cm–O": 2.31}, "neighbours": {"Y": "8 O at 2.26 to 2.66 Å [1 more O at 3.18 Å]", "Cr1 and Cr2": "6 O at 1.97 to 2.01 Å [CrO₆ octahedron]", "Cm1, Cm2 and Cm3": "8 O at 2.31 to 2.72 Å [1 more O at 3.10 to 3.12 Å]", "O1 and O2": "2 Cr at 1.97 to 1.98 Å (147 to 150° apart), 1 Y at 2.26 to 2.31 Å and 1 Cm at 2.32 to 2.42 Å", "O3 and O4": "2 Cr at 1.99 Å (151 to 152° apart) and 2 Cm at 2.31 to 2.40 Å", "O5": "2 Cr at 1.99 Å (151° apart), 2 Cm at 2.36 and 2.55 Å and 1 Y at 2.66 Å", "O6": "2 Cr at 1.99 Å (150° apart) and 3 Cm (1 at 2.35, 1 at 2.57 and 1 at 2.67 Å)", "O7": "2 Cr at 1.99 Å (151° apart), 2 Cm at 2.36 and 2.72 Å and 1 Y at 2.49 Å", "O8": "2 Cr at 2.00 and 2.01 Å (148° apart), 1 Y at 2.31 Å and 2 Cm at 2.55 and 2.71 Å"}, "shortest_distances_of_other_pairs_Å": {"Y–Cr": 3.09, "Cr–Cm": 3.11, "Y–Cm": 3.72, "Cm–Cm": 3.74, "Cr–Cr": 3.8}, "lowest_mixture_of_other_formulas": [{"formula": "CrCmO3", "space_group": "Pnma", "share_of_atoms": 0.75, "formation_energy_eV_per_atom": -3.066, "structure_is_by_analogy": true}, {"formula": "YCrO3", "space_group": "Pnma", "share_of_atoms": 0.25, "formation_energy_eV_per_atom": -3.226, "structure_is_from": "the Materials Project"}], "energy_above_that_mixture_meV_per_atom": 2}, "structure": {"cell": {"a": 5.352, "b": 7.658, "c": 5.541, "beta": 89.94}, "sites": [["Y", "1a", 0.0017, 0, 0.0016], ["Cr", "2c", 0.0176, 0.2482, 0.5625], ["Cr", "2c", 0.5166, 0.2478, 0.0632], ["Cm", "1a", 0.53, 0, 0.5078], ["Cm", "1b", 0.0302, 0.5, 0.1163], ["Cm", "1b", 0.503, 0.5, 0.6188], ["O", "1a", 0.106, 0, 0.5974], ["O", "1a", 0.4139, 0, 0.0865], ["O", "1b", 0.6049, 0.5, 0.0413], ["O", "1b", 0.9283, 0.5, 0.5382], ["O", "2c", 0.2198, 0.2949, 0.8575], ["O", "2c", 0.3159, 0.2954, 0.359], ["O", "2c", 0.7237, 0.2001, 0.7721], ["O", "2c", 0.8187, 0.1968, 0.2636]], "relaxed_in": "r²SCAN+U (U = 1 eV on Cr)", "before_relaxation": {"source": "a guess, made by putting other elements into another crystal's structure, with its cell estimated from like compounds, by learned potentials and a fit to DFT's volumes", "space_group": "Pm", "cell": {"a": 5.35, "b": 7.653, "c": 5.556, "beta": 90.03}, "sites": [["Y", "1a", 0, 0, 0], ["Cr", "2c", 0.0176, 0.2486, 0.5625], ["Cr", "2c", 0.5166, 0.2483, 0.0629], ["Cm", "1a", 0.5309, 0, 0.5032], ["Cm", "1b", 0.0322, 0.5, 0.1207], ["Cm", "1b", 0.5018, 0.5, 0.6228], ["O", "1a", 0.117, 0, 0.6045], ["O", "1a", 0.4054, 0, 0.0952], ["O", "1b", 0.6164, 0.5, 0.0331], ["O", "1b", 0.9178, 0.5, 0.53], ["O", "2c", 0.2169, 0.3018, 0.8608], ["O", "2c", 0.3195, 0.3006, 0.3625], ["O", "2c", 0.7184, 0.1961, 0.7663], ["O", "2c", 0.8213, 0.1929, 0.2605]]}}, "notes_on_the_results": {"notes": ["Through its 8 O, Y shares faces with 2 Cr, edges with 4 Cr and 4 Cm, and corners with 2 Cr and 6 Cm. Through its 6 O, Cr1 shares faces with 1 Y and 1 Cm, edges with 4 Cm, and corners with 1 Y, 6 Cr (Cr–O–Cr 148 to 151°) and 1 Cm. Through its 6 O, Cr2 shares faces with 2 Cm, edges with 2 Y and 2 Cm, and corners with 6 Cr (Cr–O–Cr 147 to 152°) and 2 Cm. Through its 8 O, Cm1 shares faces with 2 Cr, edges with 2 Y, 4 Cr and 2 Cm, and corners with 2 Y, 2 Cr and 4 Cm. Through its 8 O, Cm2 shares faces with 2 Cr, edges with 2 Y, 4 Cr and 2 Cm, and corners with 2 Cr and 6 Cm. Through its 8 O, Cm3 shares faces with 2 Cr, edges with 4 Cr and 4 Cm, and corners with 4 Y, 2 Cr and 2 Cm.", "The formation energy is relative to hcp Y (ferromagnetic in r²SCAN, unlike the real metal; the moments lower that metal by about 40 meV per Y atom), Cr's fitted energy, antiferromagnetic distorted double hcp Cm and O₂'s fitted energy.", "The relaxed crystal is itself among the listed phases, one built by analogy with a form of LaSm₃Cr₄O₁₂.", "The magnetic order is undecided, since the lowest states are too close to rank with confidence.", "The gap depends on the order: in r²SCAN+U and on the same k-points, another state, with opposed spins and no net moment, has a gap that is 0.13 eV narrower.", "Occupations of the d shells' natural orbitals, out of 1 for each spin, with U = 1 eV on Cr: Cr1, majority 0.98 × 3, 0.30 × 2 and minority 0.24 × 2, 0.11, 0.10, 0.09; Cr2, majority 0.98 × 3, 0.30 × 2 and minority 0.24 × 2, 0.11, 0.10 × 2.", "The band gap runs from the top of the valence bands at a point near k = (0.5, 0.12, −0.49) in the majority spin to the bottom of the conduction bands at Γ in the other. The least direct gap within one spin lies at Γ. Here k is in the reciprocal axes of the conventional cell."]}, "run_times": {"relaxation_and_ground_state": ["r²SCAN+U single point, 16 runs (20 atoms, spin-polarised): from 76 s (36 k-points, light settings) to 3.1 min (36 k-points) on 4 vCPUs (Intel Xeon), summing to 32 min.", "r²SCAN+U single point, 45 runs (spin-polarised): from 20 s (20 atoms, 36 k-points, light settings) to 4.8 min (40 atoms, 96 k-points) on 16 vCPUs (Intel Xeon), summing to 40 min.", "r²SCAN+U relaxation, 5 runs (spin-polarised): from 97 s (20 atoms, 36 k-points, 6 steps) to 6.0 min (40 atoms, 24 k-points, 6 steps) on 16 vCPUs (Intel Xeon), summing to 18 min.", "r²SCAN+U single point with band energies, 3 runs (20 atoms, spin-polarised): from 60 s (32 k-points, bands at 19 k-points) to 5.0 min (192 k-points, bands at 155 k-points) on 16 vCPUs (Intel Xeon), summing to 9.1 min.", "r²SCAN+U+SOC single point with band energies, 2 runs (20 atoms, 32 k-points): 5.6 min (bands at 19 k-points) and 64 min (with a search for the band edges over many further k-points) on 16 vCPUs (Intel Xeon).", "Together these used 39 vCPU-hours."]}}